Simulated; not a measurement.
{"formula": "SrPtSnSi2", "space_group": "I4mm", "property": "optical response and colour of a metal", "method": {"name": "r²SCAN", "program": "dft", "known_error": "In our tests on 21 metals, its reflectance near 633 nm missed the measured one by 4 percentage points in the median, but by 19 to 28 in copper, TiN and AuAl₂, and in an earlier test by 38 in VN."}, "notes": ["The spectrum is that of independent particles, without local fields or spin–orbit coupling. The free electrons' damping isn't calculated, but taken as 0.1 eV. The transitions between bands are smeared by 0.1 eV, and their lifetimes, which would smooth peaks and dips, are left out.", "A reflectance is a flat surface's at normal incidence, and the colour is that of its mirror reflection in daylight. They and ε are means over polarisations. The film is free-standing and has that mean ε, and the sunlight is AM1.5G. The sphere is far smaller than the wavelength, and a value for a range is a mean over photon energy. The dip is the lowest clear local minimum from 390 to 750 nm, and its place is only rough.", "The lowest plasmon is taken as the first energy at which ε₁ rises through zero with an ε₂ under 2, or under 5 if that zero is sharp. The strongest peak of energy loss can lie far higher. Over 8 eV ε₁ often grazes zero, so the plasmon can be many eV wide, and another zero could have counted. Its energy hasn't been tested against measurement.", "The remaining notes are on the crystal's structure and ground state.", "r²SCAN puts grey tin, the reference for Sn, about 0.1 eV per atom too far below white tin, the metal (against the real difference in Mehl et al., arXiv:2010.07168). So a metal's formation energy can be about 0.1 eV too high for each Sn atom, as our fit to measured intermetallics also finds, with a wide scatter. That changes its energy above the hull only where elemental Sn is a competing phase."], "values": {"unscreened_plasma_energy_of_free_electrons_eV": 4.85, "least_unscreened_plasma_energy_over_polarisations_eV": 3.92, "polarisation_of_plasmon_and_onset": "across c", "lowest_plasmon_eV": 14.93, "interband_onset_eV": null, "reflectance_percent": {"450 nm": 50, "550 nm": 48, "633 nm": 51, "650 nm": 51}, "permittivity_at_633_nm": {"ε1": 1.1, "ε2": 15}, "dip_in_reflectance": {"wavelength_nm": 480, "reflectance_percent": 47}, "interband_ε2": {"0.5 eV": 48, "0.75 eV": 32, "1 eV": 29, "1.25 eV": 29, "1.5 eV": 16, "2 eV": 15, "3 eV": 17, "5 eV": 7.3}, "colour_CIELAB": {"L*": 75, "a*": 2, "b*": -1, "C*": 3}, "sunlight_absorbed_by_an_opaque_piece_percent": 43, "daylight_through_a_10_nm_film_percent": 29, "width_of_hyperbolic_range_eV": 0.0, "absorption_of_a_small_sphere_in_water_um2_per_um3": {"400 to 700 nm": 14, "700 to 1350 nm": 5.7}, "mean_interband_ε2_from_800_to_2500_nm": 29}, "structure": {"cell": {"a": 4.513, "c": 10.403}, "sites": [["Sr", "2a", 0, 0, 0], ["Pt", "2a", 0, 0, 0.3423], ["Sn", "2a", 0, 0, 0.6008], ["Si", "4b", 0, 0.5, 0.2535]], "relaxed_in": "r²SCAN", "starting_structure": "a calculated one from the Open Quantum Materials Database"}, "ground_state": {"method": "r²SCAN", "program": "dft", "energy_above_hull_meV_per_atom": 77, "magnetic_order": "none"}, "notes_on_the_results": {"notes": ["The free electrons' plasma energy is 4.85 eV (5.3 across c and 3.9 along c). The plasmon is given for light polarised across c, where the crystal conducts best. That polarisation's ε₁ first rises through zero at 2.41 eV, but with an ε₂ of 14 that is too damped to count as a plasmon. The lowest zero that is sharp, or has little loss, is the plasmon at 14.93 eV.", "Up to 8 eV, the mean ε₂ of the transitions between bands has a local peak of 18 at 2.8 eV. For light polarised across c, the ε₂ of the transitions between bands is already over 1 at 0.3 eV, the lowest energy that is looked at, so no onset is given. A clear window, in which it stays under 1 just above the plasmon, is looked for only where the plasmon lies under 5 eV.", "At 633 nm, by axis, ε is −3.7 + 15i across c and 11 + 15i along c. Depending on the polarisation, it reflects 55% across c and 43% along c, a contrast of 11 points by the unrounded values.", "The absorption of a small sphere of it in water has no strong, clear peak between 0.5 and 5 eV, but rises to 72 μm² per μm³ by 5 eV. The sphere's plasmon needs ε₁ near −3.5 and a small ε₂.", "From 0.95 eV to 2.41 eV, ε₁ is negative for one polarisation and positive for another, and that is the widest of several such stretches. But to count as hyperbolic it has to be larger in size than ε₂ in both, and no such range is 0.05 eV wide. Within that stretch it comes nearest at 1.48 eV, where ε is −17 + 20i across c and 9.2 + 11i along c."]}, "run_times": {"this_property": ["r²SCAN single point with independent-particle optics (5 atoms, 600 k-points, 67 bands, k·p interpolation between the k-points): 47 s on 4 vCPUs (Intel Xeon)."]}}